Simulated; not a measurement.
{"formula": "RbI", "space_group": "Fm-3m", "property": "an insulator's gap by self-consistent GW, with excitons in the screening", "method": {"name": "QSGW with the vertex, starting from the crystal as relaxed in r²SCAN+rVV10", "program": "VASP 6.6.1; our DFT code", "as_run": ["QSGW with the vertex, by VASP on top of our DFT code's G₀W₀, on the structure that r²SCAN+rVV10 relaxed in our DFT code, without spin–orbit coupling or phonons. Starting from HSE06, the levels and orbitals are iterated in both G and the screening, first plainly and then with the attraction between electrons and holes in the screening."], "by_quantity": ["band gap, least direct gap: QSGW with the vertex"], "in_general": "Quasiparticle self-consistent GW, with a vertex that adds the attraction between electrons and holes to its screening, and so removes most of plain QSGW's excess. A like method missed measured gaps by 0.3 eV on average over 101 crystals (Großmann and colleagues, 2025). Spin–orbit coupling and phonons, which both narrow gaps, are left out. Our DFT code calculates the first step and VASP the further cycles. Our own scripts extrapolate the first step in plane waves and k-points, add the cycles' change, corrected for their coarse mesh, and interpolate onto denser bands.", "caveats": ["The vertex's step is from 16 k-points, with 8 filled bands and 78 empty ones. The numerical error is about ±0.19 eV, its largest part from the vertex's bands and cycles."]}, "notes": ["QSGW with the vertex, by VASP on top of our DFT code's G₀W₀, on the structure that r²SCAN+rVV10 relaxed in our DFT code, without spin–orbit coupling or phonons. Starting from HSE06, the levels and orbitals are iterated in both G and the screening, first plainly and then with the attraction between electrons and holes in the screening.", "The attraction between electrons and holes makes the electrons screen more strongly, and that is what narrows the gap.", "Spin–orbit coupling on I can narrow the gap by tenths of an eV or more where its p or d states form a band edge, above all a degenerate one."], "values": {"band_gap_by_QSGW_with_the_vertex_in_eV": 6.61, "least_direct_gap_by_QSGW_with_the_vertex_in_eV": 6.61}, "structure": {"cell": {"a": 7.303}, "sites": [["Rb", "4a", 0, 0, 0], ["I", "4b", 0.5, 0.5, 0.5]], "relaxed_in": "r²SCAN+rVV10", "starting_structure": "a measured one from the Crystallography Open Database"}, "notes_on_the_results": {"notes": ["Band gap by QSGW with the vertex: 6.61 eV, direct, at Γ.", "Between the two edge states HSE06 gives a gap of 4.93 eV, one step of GW from it gives 6.63, QSGW gives 7.39 and QSGW with the vertex gives 6.61."], "on_the_method": {"uncertainty_of_the_calculation": {"band gap": "0.19 eV"}}}, "run_times": {"this_calculation": ["Our DFT code, G₀W₀@HSE06 quasiparticle energies with their ground state, 2 runs (2 atoms, 234 bands, 100 eV screening cutoff): 2.2 min (4×4×4 k-mesh) and 2.2 min (3×3×3 k-mesh) on 4 vCPUs (Intel Xeon).", "Our DFT code, G₀W₀@r²SCAN quasiparticle energies with their ground state, 4 runs (2 atoms, 2×2×2 k-mesh): from 10 s (234 bands, 100 eV screening cutoff) to 6.0 min (1,782 bands, 400 eV screening cutoff) on 4 vCPUs (Intel Xeon), summing to 8.5 min.", "Our DFT code, r²SCAN+rVV10 single point with band energies (2 atoms, 5×5×5 k-mesh, bands at 3 k-points): 3 s on 4 vCPUs (Intel Xeon)."]}}